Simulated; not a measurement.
{"formula": "BaPt4Ga6", "space_group": "P-6m2", "property": "orbital make-up of the electronic states", "method": {"name": "r²SCAN, with Löwdin's projections of the states", "program": "our DFT code", "known_error": "In our tests on 61 crystals, our DFT code and VASP agreed within 0.05 eV on a centre and 1 point on a share nine times in ten, but another choice of orbitals often changes a share by 10 to 60% of itself, and typically moves a centre by 0.1 eV, or by 0.3 for an early metal's d and 0.7 for a metal's p."}, "notes": ["Our DFT code projects the states on free atoms' orbitals, made orthogonal by Löwdin's method, and our own script averages over energy, so counts and shares are approximate.", "A shell's centre is the mean energy of the middle 80% of its filled states, over all its element's atoms, and its marks are the means around their 10% and 90% points. Its count includes its share of the bonds, so a formally empty shell has one too.", "Energies are from the Fermi level, and states are counted down to −12 eV, or −17 for Ba 5p, Ga 4s and Ga 4p. A shell may have gaps between its marks, so its centre is a mean and needn't be a level. Weight in a distant band can pull a mark far out, and the centre too.", "Densities of states are of both spins, and are converged to about 5%, except beside narrow peaks and in dips. Those at the Fermi level are averaged over about 0.1 eV, so beside a steep edge they take in its tail.", "The rest of the states lies in shells that aren't named, such as most elements' outer s, or in no orbital, as between the atoms. Most metals' empty p shells aren't projected on, so their neighbours' counts and shares take in part of that weight.", "The empty d shell of Ba is projected on for the shares, and not for the counts.", "The d shell of Ba is wide enough to take in part of the neighbours' states, so its weight at the Fermi level can be too high.", "These states are calculated without spin–orbit coupling, which would split Ba 5p and Pt 5d."], "values": {"filled_shells": {"Ba 5p": {"electrons_per_atom": 5.9, "centre_eV": -13.13, "lower_mark_eV": -13.4, "upper_mark_eV": -10.9}, "Pt 5d": {"electrons_per_atom": 9.0, "centre_eV": -3.7, "lower_mark_eV": -5.7, "upper_mark_eV": -2.0}, "Ga 4s": {"electrons_per_atom": 1.2, "centre_eV": -6.54, "lower_mark_eV": -9.8, "upper_mark_eV": -1.5}, "Ga 4p": {"electrons_per_atom": 2.1, "centre_eV": -3.98, "lower_mark_eV": -8.9, "upper_mark_eV": -0.6}}, "states_at_the_fermi_level_per_eV_per_atom": 0.37, "mean_states_per_eV_per_atom_in_ranges_from_the_fermi_level": {"−1.5 to 0 eV": 0.35, "−0.3 to 0 eV": 0.33, "0 to 0.3 eV": 0.35, "0 to 1.5 eV": 0.29}, "shares_at_the_fermi_level_percent": {"Ga 4p": 44, "Pt 5d": 26, "Ga 4s": 13, "Ba 5d": 8, "the rest": 9}, "states_at_the_fermi_level_per_eV_per_atom_of_its_element": {"Ba 5d": 0.31, "Pt 5d": 0.27, "Ga 4s": 0.091, "Ga 4p": 0.3}}, "structure": {"cell": {"a": 7.41, "c": 4.119}, "sites": [["Ba", "1a", 0, 0, 0], ["Pt", "1c", "1/3", "2/3", 0], ["Pt", "3k", 0.7933, 0.2067, 0.5], ["Ga", "3j", 0.5335, 0.4665, 0], ["Ga", "3k", 0.2004, 0.7996, 0.5]], "relaxed_in": "r²SCAN", "starting_structure": "a calculated one from the Alexandria database"}, "ground_state": {"method": "r²SCAN", "program": "our DFT code", "energy_above_hull_meV_per_atom": 24, "magnetic_order": "none"}, "notes_on_the_results": {"notes": ["Within 1.5 eV of the Fermi level the density of states, per eV and atom and averaged over about 0.1 eV, is highest (0.42) at −0.50 eV. Within 1.5 eV of the Fermi level it is lowest (0.21) at +1.20 eV."]}, "run_times": {"this_property": ["Our DFT code, r²SCAN single point with density of states, 2 runs (11 atoms, 324 k-points, 1,600-point k-mesh for the density of states): 30 s each on 16 vCPUs (AMD EPYC).", "Of these, the runs added for the analysis of the shells (methods run: r²SCAN) used 8.0 vCPU-minutes.", "Of these, the runs added for the analysis of the Fermi level (methods run: r²SCAN) used 8.0 vCPU-minutes.", "A calculation may also rest on runs that weren't added for it."]}}